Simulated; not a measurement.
{"formula": "KOs2O6", "space_group": "Fd-3m", "property": "sound speeds, the Debye temperature, and rough estimates of the thermal conductivity", "method": {"name": "Christoffel's equation for sound, starting from the crystal as relaxed in PBE+D3", "program": "dft", "run_in": "PBE+D3", "by_quantity": ["Debye temperature, longitudinal speed of sound, transverse speed of sound: PBE+D3, from the elastic constants"], "in_general": "The elastic constants, from strained cells in the ground state's own method, give the speeds and the Debye temperature. Cahill's model gives the conductivity of a glass, and Slack's formula a rough one for the crystal, with no scattering calculated and the anharmonicity guessed from Poisson's ratio. In our test on 51 measured crystals, with r²SCAN's elastic constants, Slack's was typically off by a factor of 2.6, either way. The ground state's own program gives the stresses. Our own scripts fit the elastic constants to them, and apply the published formulas."}, "values": {"longitudinal_sound_speed_of_a_polycrystal_in_km/s": 6.06, "shear_sound_speed_of_a_polycrystal_in_km/s": 3.54, "Debye_mean_of_the_sound_speeds_in_km/s": 3.91, "highest_sound_speed_in_any_direction_in_km/s": 6.27, "lowest_sound_speed_in_any_direction_in_km/s": 3.18, "acoustic_impedance_of_a_polycrystal_in_MRayl": 39.8, "Debye_temperature_from_the_elastic_constants_in_K": 478, "least_lattice_thermal_conductivity_at_300_K_by_Cahill's_model_in_W/(m_K)": 1.06, "lattice_thermal_conductivity_at_300_K_by_Slack's_formula_in_W/(m_K)": null}, "structure": {"origin_choice": 2, "cell": {"a": 10.141}, "sites": [["K", "8a", 0.125, 0.125, 0.125], ["Os", "16d", 0.5, 0.5, 0.5], ["O", "48f", 0.4339, 0.125, 0.125]], "relaxed_in": "PBE+D3", "starting_structure": "a measured one from the Crystallography Open Database"}, "notes_on_the_results": {"notes": ["Sound, from the elastic constants by the DFT code's PBE+D3: in a polycrystal 6.06 km/s lengthwise and 3.54 in shear, from a bulk modulus of 132 GPa, a shear modulus of 82.1 GPa and a density of 6.57 g/cm³. Its acoustic impedance is 39.8 MRayl.", "The three waves' speeds in km/s are 5.80, 3.79 and 3.79 along a. Over all directions they range from 3.18 to 6.27.", "Debye temperature: 478 K, from a mean speed of 3.91 km/s, which is over the single crystal's directions and weights the slowest waves most.", "Cahill's model gives 1.06 W/(m K) at 300 K for the conductivity that its lattice would have as a glass, which is roughly the least that it could have.", "In PBE+D3 it is a metal, whose electrons carry and scatter heat, so Slack's estimate is left out."]}, "run_times": {"this_calculation": ["PBE+D3 relaxation in a fixed cell for the elastic constants, 2 runs (18 atoms, 10×10×10 k-mesh, 6 steps): 57 s to 1.7 min each on 16 vCPUs."]}}